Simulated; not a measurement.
{"material": "amorphous SiO₂/largely crystalline HfO₂ with an oxide layer of Ge", "family": "dipole layers between amorphous silica and largely crystalline hafnia", "design": {"dopant": "Ge", "codopant": null, "share": 50}, "added_cations_1e14_per_cm2": {"Ge": 7.26}, "method": "Learned potentials made this structure. NEP89 quenched the two films, and PET-MAD relaxed them, and then, with every mass set to 25 u, melted the middle of the stack at 5000 K, held it at 3200 K for 4.5 ps, cooled it to 1400 K in 9 ps and then to 100 K, and relaxed it. r²SCAN at 500 eV (PAW, Γ point, dipole correction) then relaxed it for up to 12 steps, towards 0.12 eV/Å. Atoms tagged 0 stayed where the potentials put them, and those tagged 2 moved as one body. The undoped stacks' and crystalline oxides' values were calculated beforehand in the DFT code, with the same PAW files. A threshold shift is the vacuum step of a blank, which is the same stack with a layer of HfO₂, less this stack's.", "check_against_measurements": "This method missed its check: for six elements, differences between mean shifts were 0.32 V off, where 0.25 was allowed and predicting no change gives 0.44. That supports a large change's direction, and not its size. The other quantities are unchecked. No measured shift was compared for Ge.", "limits": "There is no silicon channel, gate metal or fixed charge, and the layer was put at the interface by hand. The potentials have no explicit long-range electrostatics. PET-MAD's energies favour large dipoles more than r²SCAN's do, so it probably exaggerates differences between layers. The slab's free faces can set its gap. The melt's height is fixed by an assumed volume for each oxide, which the added thickness mostly repeats.", "note": "This is one small glass. Its step scatters from glass to glass by 0.6 to 1.2 V, depending on the layer, so only the mean of many is a prediction. A state's shares are as the DFT code divides it among the atoms, and another division would give other shares.", "zero_of_the_shifts": "The blank only adds HfO₂ to HfO₂, which should shift nothing, yet its vacuum step lies 0.26 ± 0.05 V from that of the stack with no layer, for an unknown cause. So the zero of these shifts is unsure by about that much, and those from the blank were mostly more negative than the measured ones.", "threshold_shift_of_all_cells_V": {"mean": 0.011, "standard_error": 0.078, "cells": 122, "mean_from_the_stack_with_no_layer": 0.277}, "r2SCAN": {"vacuum_step_hafnia_less_silica_eV": 0.094, "slab_gap_eV": 2.237, "highest_filled_state_shares": {"O": 0.95, "Si": 0.0, "Hf": 0.05, "Ge": 0.0}, "lowest_empty_state_shares": {"O": 0.56, "Si": 0.06, "Hf": 0.0, "Ge": 0.37}, "threshold_shift_V": -1.738, "largest_force_left_eV_per_angstrom": 0.1, "dopants": {"Ge": {"effective_coordination_number": 3.95, "oxygen_bond_angstrom": 1.755, "share_of_its_oxygens_on_Si": 0.23, "share_of_its_oxygens_on_Hf": 0.62}}, "Si_O_Si_bridges": 44, "oxygens_on_one_Si": 8, "O_O_bonds": 0}, "structure_from_the_learned_potentials": {"cell_angstrom": [10.5, 10.5, 29.0], "elements": "O Si Si O O Si Si O O Si O O Si O O O O O Si O O O O O O O O O Si O O Si O O O Si Si O O O Si O O O Si O O Si O O Si Si Si O Si O O O O Si O O Si Si Si O Si Si O O O O O O Hf O Hf Hf O O O O Hf Hf O Hf O O O O O O Hf Hf O O Hf Hf O O Hf O O Hf Hf O O O O Hf Hf O O Hf O O Hf O O O O O Hf O O Hf O Hf O Hf O O O O Hf O O O Hf O O O O Hf O O Ge O Ge O O Ge O O O O O O Ge O Ge Ge O O O O Ge Ge", "tags": "011101000001011010001111010101010000000011110111101000111001010111011001112211222121221112221211221122122221111211211122121212111222221211221121111111111111111111111111", "positions_angstrom": [[0.079, 10.281, 7.578], [4.31, 3.833, 13.63], [6.893, 5.928, 10.659], [1.32, 3.592, 9.698], [1.404, 2.57, 7.375], [6.898, 3.688, 8.917], [5.028, 10.358, 6.943], [2.867, 2.865, 5.264], [10.083, 4.404, 7.598], [9.795, 4.608, 5.987], [2.537, 8.238, 8.347], [8.334, 3.303, 9.585], [1.362, 2.436, 5.753], [8.873, 9.459, 11.649], [5.334, 0.897, 10.991], [9.0, 10.304, 5.419], [8.055, 7.116, 10.613], [5.268, 10.115, 8.522], [1.043, 3.939, 8.174], [8.203, 4.44, 5.636], [6.4, 9.158, 10.597], [5.581, 6.608, 11.24], [9.922, 4.463, 11.391], [8.65, 9.17, 9.098], [4.459, 1.349, 6.639], [3.082, 7.299, 11.602], [0.972, 0.906, 5.363], [2.209, 9.465, 12.746], [0.024, 10.211, 5.941], [1.906, 4.939, 11.72], [4.045, 9.175, 6.41], [4.963, 2.445, 11.124], [6.815, 3.069, 7.419], [0.403, 8.743, 5.42], [2.076, 5.134, 7.78], [9.358, 0.05, 8.631], [3.682, 5.298, 8.002], [0.218, 3.483, 5.226], [10.279, 6.094, 5.537], [7.656, 1.917, 5.3], [4.422, 6.763, 12.378], [0.744, 6.317, 9.873], [7.406, 4.697, 11.601], [3.398, 2.795, 10.907], [0.621, 7.326, 6.16], [3.663, 5.115, 9.643], [2.757, 3.255, 13.75], [5.136, 10.065, 10.129], [6.855, 5.978, 15.053], [2.228, 7.192, 5.949], [2.515, 8.783, 11.319], [4.264, 2.882, 6.11], [7.805, 0.562, 6.164], [8.265, 0.832, 7.71], [8.572, 3.641, 11.158], [5.759, 3.086, 9.88], [6.741, 5.322, 9.132], [6.435, 10.212, 6.16], [4.238, 3.925, 7.368], [0.506, 5.654, 11.337], [4.31, 6.599, 7.248], [1.171, 8.735, 10.347], [3.308, 7.849, 6.958], [2.632, 4.146, 10.506], [1.144, 7.679, 9.054], [9.895, 0.864, 9.913], [7.058, 3.302, 5.848], [7.909, 8.711, 10.439], [3.688, 9.544, 10.53], [5.545, 3.432, 5.231], [0.199, 7.421, 7.744], [8.525, 2.188, 11.937], [6.873, 5.647, 18.17], [1.333, 1.414, 18.188], [4.291, 3.74, 22.248], [0.409, 3.743, 23.722], [4.464, 8.992, 19.177], [4.197, 8.531, 15.312], [5.706, 5.495, 21.765], [3.177, 5.49, 21.96], [2.851, 0.238, 23.771], [2.967, 2.178, 16.302], [6.954, 1.989, 23.348], [0.538, 5.567, 19.48], [8.428, 5.49, 21.96], [6.955, 8.988, 23.349], [4.634, 0.218, 20.17], [0.306, 0.879, 12.725], [4.896, 3.923, 15.103], [8.1, 7.238, 23.772], [5.66, 3.743, 23.72], [5.704, 1.993, 21.763], [3.051, 3.253, 18.16], [1.706, 8.987, 23.35], [7.867, 7.669, 13.349], [9.629, 3.894, 20.138], [1.705, 5.489, 23.351], [4.292, 7.24, 22.25], [6.299, 8.825, 15.674], [4.446, 4.653, 17.949], [1.705, 1.989, 23.348], [0.41, 0.242, 23.722], [3.717, 10.393, 14.888], [9.543, 3.74, 22.248], [9.542, 7.241, 22.249], [0.409, 7.244, 23.724], [0.455, 1.994, 21.765], [1.61, 3.723, 19.464], [10.013, 0.31, 20.199], [5.818, 5.076, 16.405], [5.492, 5.298, 19.606], [3.178, 8.989, 21.96], [8.398, 0.646, 16.135], [8.376, 4.132, 18.407], [8.101, 0.238, 23.771], [9.398, 2.357, 18.067], [7.82, 9.373, 17.361], [4.334, 3.556, 20.105], [2.85, 7.236, 23.773], [3.177, 1.991, 21.959], [1.99, 6.362, 18.325], [8.427, 8.99, 21.96], [10.428, 1.021, 16.739], [2.851, 3.739, 23.774], [10.13, 7.323, 20.04], [9.541, 0.24, 22.247], [5.722, 1.299, 15.732], [5.698, 1.908, 19.657], [6.444, 8.793, 18.594], [4.29, 0.24, 22.248], [5.659, 0.244, 23.721], [0.456, 5.494, 21.766], [8.428, 1.991, 21.958], [5.659, 7.243, 23.724], [0.449, 9.111, 19.541], [0.456, 8.993, 21.764], [0.305, 2.717, 15.538], [6.97, 1.002, 18.302], [6.956, 5.489, 23.35], [5.706, 8.993, 21.766], [4.554, 7.089, 20.012], [6.87, 3.615, 19.723], [8.101, 3.739, 23.773], [0.196, 2.154, 19.645], [10.218, 8.99, 14.06], [9.843, 9.724, 17.864], [2.663, 6.341, 16.721], [7.263, 3.458, 16.735], [4.155, 0.782, 16.374], [4.772, 7.798, 13.541], [8.602, 7.904, 16.28], [1.015, 10.137, 13.806], [2.332, 7.598, 15.573], [5.244, 2.926, 12.64], [2.254, 4.572, 16.408], [4.19, 5.29, 12.959], [9.825, 5.36, 17.998], [4.441, 6.69, 16.536], [1.922, 3.183, 15.268], [4.417, 1.782, 18.093], [9.534, 0.796, 11.605], [7.097, 1.715, 16.675], [2.345, 9.069, 19.259], [1.144, 0.178, 15.399], [0.048, 6.821, 12.37], [4.182, 9.684, 17.247], [9.46, 8.054, 12.876], [7.407, 7.592, 15.068]]}, "structure_after_r2SCAN": {"cell_angstrom": [10.5, 10.5, 29.0], "elements": "O Si Si O O Si Si O O Si O O Si O O O O O Si O O O O O O O O O Si O O Si O O O Si Si O O O Si O O O Si O O Si O O Si Si Si O Si O O O O Si O O Si Si Si O Si Si O O O O O O Hf O Hf Hf O O O O Hf Hf O Hf O O O O O O Hf Hf O O Hf Hf O O Hf O O Hf Hf O O O O Hf Hf O O Hf O O Hf O O O O O Hf O O Hf O Hf O Hf O O O O Hf O O O Hf O O O O Hf O O Ge O Ge O O Ge O O O O O O Ge O Ge Ge O O O O Ge Ge", "tags": "011101000001011010001111010101010000000011110111101000111001010111011001112211222121221112221211221122122221111211211122121212111222221211221121111111111111111111111111", "positions_angstrom": [[0.079, 10.281, 7.578], [4.6, 3.769, 13.742], [6.9, 5.913, 10.689], [1.369, 3.573, 9.688], [1.404, 2.57, 7.375], [6.906, 3.667, 8.933], [5.028, 10.358, 6.943], [2.867, 2.865, 5.264], [10.083, 4.404, 7.598], [9.795, 4.608, 5.987], [2.537, 8.238, 8.347], [8.354, 3.302, 9.583], [1.362, 2.436, 5.753], [8.93, 9.419, 11.67], [5.25, 0.837, 11.007], [9.0, 10.304, 5.419], [8.071, 7.092, 10.615], [5.268, 10.115, 8.522], [1.043, 3.939, 8.174], [8.203, 4.44, 5.636], [6.48, 9.184, 10.584], [5.604, 6.597, 11.3], [9.954, 4.436, 11.386], [8.699, 9.148, 9.1], [4.459, 1.349, 6.639], [3.126, 7.254, 11.805], [0.972, 0.906, 5.363], [2.352, 9.616, 12.664], [0.024, 10.211, 5.941], [1.94, 4.916, 11.733], [4.045, 9.175, 6.41], [5.0, 2.405, 11.151], [6.815, 3.069, 7.419], [0.403, 8.743, 5.42], [2.076, 5.134, 7.78], [9.358, 0.05, 8.631], [3.682, 5.298, 8.002], [0.218, 3.483, 5.226], [10.279, 6.094, 5.537], [7.656, 1.917, 5.3], [4.501, 6.7, 12.516], [0.76, 6.272, 9.856], [7.434, 4.68, 11.609], [3.448, 2.813, 10.965], [0.621, 7.326, 6.16], [3.68, 5.113, 9.639], [3.097, 3.137, 14.012], [5.167, 10.013, 10.127], [7.488, 5.747, 15.318], [2.228, 7.192, 5.949], [2.6, 8.713, 11.358], [4.264, 2.882, 6.11], [7.805, 0.562, 6.164], [8.265, 0.832, 7.71], [8.597, 3.626, 11.163], [5.788, 2.998, 9.871], [6.715, 5.296, 9.163], [6.435, 10.212, 6.16], [4.238, 3.925, 7.368], [0.541, 5.624, 11.339], [4.31, 6.599, 7.248], [1.242, 8.656, 10.392], [3.308, 7.849, 6.958], [2.669, 4.134, 10.521], [1.162, 7.649, 9.064], [9.9, 0.841, 9.926], [7.058, 3.302, 5.848], [7.969, 8.687, 10.45], [3.786, 9.329, 10.477], [5.545, 3.432, 5.231], [0.199, 7.421, 7.744], [8.547, 2.17, 11.932], [7.501, 5.353, 18.37], [1.912, 1.077, 18.415], [4.989, 3.433, 22.509], [1.107, 3.436, 23.984], [5.106, 8.701, 19.441], [4.624, 8.311, 15.587], [6.404, 5.188, 22.027], [3.874, 5.183, 22.221], [3.548, -0.068, 24.032], [3.56, 1.983, 16.563], [7.652, 1.682, 23.61], [1.167, 5.245, 19.784], [9.126, 5.183, 22.222], [7.653, 8.682, 23.61], [5.313, -0.077, 20.42], [0.325, 0.905, 12.765], [5.388, 3.874, 15.119], [8.798, 6.931, 24.034], [6.358, 3.436, 23.982], [6.401, 1.686, 22.024], [3.687, 3.026, 18.447], [2.404, 8.68, 23.611], [8.041, 7.577, 13.492], [10.264, 3.59, 20.383], [2.403, 5.182, 23.612], [4.99, 6.933, 22.511], [6.691, 8.563, 15.872], [5.109, 4.373, 18.177], [2.403, 1.682, 23.61], [1.107, -0.064, 23.983], [4.17, 10.174, 15.212], [10.24, 3.433, 22.51], [10.239, 6.934, 22.51], [1.106, 6.937, 23.986], [1.152, 1.687, 22.026], [2.242, 3.389, 19.756], [10.661, 0.001, 20.455], [6.39, 4.79, 16.581], [6.163, 5.016, 19.841], [3.876, 8.682, 22.222], [8.97, 0.385, 16.346], [9.005, 3.845, 18.62], [8.798, -0.068, 24.032], [9.985, 2.036, 18.328], [8.454, 9.147, 17.629], [4.993, 3.265, 20.344], [3.548, 6.93, 24.034], [3.875, 1.685, 22.221], [2.682, 6.018, 18.707], [9.125, 8.684, 22.222], [11.001, 0.759, 16.994], [3.549, 3.432, 24.035], [10.784, 7.018, 20.31], [10.239, -0.066, 22.509], [6.249, 1.096, 15.956], [6.325, 1.624, 19.914], [7.066, 8.508, 18.812], [4.988, -0.066, 22.509], [6.356, -0.063, 23.982], [1.154, 5.187, 22.027], [9.125, 1.684, 22.22], [6.356, 6.936, 23.985], [1.096, 8.802, 19.815], [1.153, 8.686, 22.026], [0.827, 2.548, 15.941], [7.544, 0.713, 18.496], [7.654, 5.182, 23.611], [6.404, 8.686, 22.027], [5.234, 6.79, 20.263], [7.523, 3.32, 19.942], [8.799, 3.432, 24.034], [0.821, 1.843, 19.897], [10.41, 8.981, 14.025], [10.438, 9.435, 18.119], [3.248, 6.085, 17.063], [7.849, 3.183, 16.93], [4.714, 0.542, 16.665], [4.922, 7.663, 13.705], [9.145, 7.804, 16.335], [1.156, 10.176, 13.782], [2.802, 7.378, 16.008], [5.406, 2.868, 12.634], [2.838, 4.336, 16.734], [4.312, 5.191, 13.03], [10.467, 5.079, 18.277], [5.007, 6.408, 16.747], [2.436, 2.979, 15.605], [5.007, 1.515, 18.354], [9.567, 0.781, 11.63], [7.658, 1.442, 16.874], [2.983, 8.768, 19.533], [1.504, 0.084, 15.369], [0.113, 6.812, 12.342], [4.755, 9.44, 17.536], [9.559, 8.045, 12.906], [7.846, 7.413, 15.27]]}, "run_times": ["melt and quench of 2 cells with the learned potential PET-MAD, 64 runs (168 atoms): 2,081 to 5,471 s each on 4 vCPUs (AMD EPYC, Intel Xeon).", "r²SCAN relaxation, 127 runs (168 atoms): 105 to 749 s each on 16 vCPUs (AMD EPYC, Intel Xeon).", "HSE06 single point, 4 runs (168 atoms): 431 to 1,491 s each on 16 vCPUs (AMD EPYC, Intel Xeon)."]}